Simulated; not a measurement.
{"material": "amorphous SiO₂/largely crystalline HfO₂ with an oxide layer of 50% Be and 50% Ti", "family": "dipole layers between amorphous silica and largely crystalline hafnia", "design": {"dopant": "Ti", "codopant": "Be", "share": 50}, "added_cations_1e14_per_cm2": {"Be": 3.63, "Ti": 3.63}, "method": "Learned potentials made this structure. NEP89 quenched the two films, and PET-MAD relaxed them, and then, with every mass set to 25 u, melted the middle of the stack at 5000 K, held it at 3200 K for 4.5 ps, cooled it to 1400 K in 9 ps and then to 100 K, and relaxed it. r²SCAN at 500 eV (PAW, Γ point, dipole correction) then relaxed it for up to 12 steps, towards 0.12 eV/Å. Atoms tagged 0 stayed where the potentials put them, and those tagged 2 moved as one body. The undoped stacks' and crystalline oxides' values were calculated beforehand in the DFT code, with the same PAW files. A threshold shift is the vacuum step of a blank, which is the same stack with a layer of HfO₂, less this stack's.", "check_against_measurements": "This method missed its check: for six elements, differences between mean shifts were 0.32 V off, where 0.25 was allowed and predicting no change gives 0.44. That supports a large change's direction, and not its size. The other quantities are unchecked. No measured shift was compared for Be. Measured with Ti alone, in other stacks: about +0.25 V for 1 nm of its oxide (Maeng et al., Applied Physics Letters 96, 082905, 2010).", "limits": "There is no silicon channel, gate metal or fixed charge, and the layer was put at the interface by hand. The potentials have no explicit long-range electrostatics. PET-MAD's energies favour large dipoles more than r²SCAN's do, so it probably exaggerates differences between layers. The slab's free faces can set its gap. The melt's height is fixed by an assumed volume for each oxide, which the added thickness mostly repeats.", "note": "This is one small glass. Its step scatters from glass to glass by 0.6 to 1.2 V, depending on the layer, so only the mean of many is a prediction. A state's shares are as the DFT code divides it among the atoms, and another division would give other shares.", "zero_of_the_shifts": "The blank only adds HfO₂ to HfO₂, which should shift nothing, yet its vacuum step lies 0.26 ± 0.05 V from that of the stack with no layer, for an unknown cause. So the zero of these shifts is unsure by about that much, and those from the blank were mostly more negative than the measured ones.", "threshold_shift_of_all_cells_V": {"mean": 0.081, "standard_error": 0.068, "cells": 128, "mean_from_the_stack_with_no_layer": 0.345}, "r2SCAN": {"vacuum_step_hafnia_less_silica_eV": -1.734, "slab_gap_eV": 2.704, "highest_filled_state_shares": {"Si": 0.0, "O": 0.94, "Hf": 0.06, "Be": 0.0, "Ti": 0.0}, "lowest_empty_state_shares": {"Si": 0.0, "O": 0.19, "Hf": 0.02, "Be": 0.0, "Ti": 0.79}, "threshold_shift_V": 0.574, "largest_force_left_eV_per_angstrom": 0.051, "dopants": {"Be": {"effective_coordination_number": 3.39, "oxygen_bond_angstrom": 1.596, "share_of_its_oxygens_on_Si": 0.38, "share_of_its_oxygens_on_Hf": 0.54}, "Ti": {"effective_coordination_number": 4.79, "oxygen_bond_angstrom": 1.909, "share_of_its_oxygens_on_Si": 0.33, "share_of_its_oxygens_on_Hf": 0.67}}, "Si_O_Si_bridges": 42, "oxygens_on_one_Si": 12, "O_O_bonds": 0}, "structure_from_the_learned_potentials": {"cell_angstrom": [10.5, 10.5, 29.0], "elements": "Si Si O O Si O Si O Si Si O O O O O O Si O O Si O O Si O O O O O Si O O O O Si O O Si Si O O Si O Si Si O O Si Si O O O O O O Si O O O O O O O Si O O Si O Si Si O O Si O O O O O O Hf O Hf O O O Hf O O O O O O O Hf O O Hf O O O Hf O Hf Hf Hf Hf O Hf O Hf Hf O Hf O O O O O Hf O O Hf Hf O O Hf Hf O O O O O O O O O Hf Hf O O O Hf O Hf Hf O Be Be O O O O O Ti Be Ti O O O Be O O Ti Ti O", "tags": "01010000111000011101111001001111111001100001110001010110001110011110111022211112211121111122122211112122122121122121211221212111121112221121111211111111111111111111", "positions_angstrom": [[4.026, 0.804, 6.405], [8.841, 4.382, 10.606], [7.85, 9.579, 5.559], [8.082, 5.69, 10.078], [6.425, 9.243, 6.317], [7.815, 1.216, 8.773], [9.622, 6.257, 6.234], [5.628, 2.714, 9.052], [2.716, 9.388, 11.143], [2.436, 2.768, 10.997], [0.134, 7.826, 11.224], [0.784, 2.546, 5.714], [5.471, 4.987, 5.765], [0.204, 5.222, 5.534], [9.85, 6.064, 7.853], [2.789, 7.768, 11.172], [6.893, 2.04, 9.824], [2.006, 9.84, 9.752], [6.724, 6.075, 7.826], [6.684, 6.159, 9.444], [10.147, 4.23, 9.68], [3.396, 3.906, 10.356], [0.448, 4.528, 12.606], [9.876, 7.841, 5.887], [8.093, 5.905, 5.725], [4.207, 9.98, 11.158], [2.8, 4.302, 5.653], [1.184, 4.244, 7.727], [7.378, 8.513, 11.128], [6.312, 1.014, 10.902], [1.448, 6.204, 9.584], [2.049, 1.879, 9.7], [8.823, 1.677, 18.193], [4.648, 4.014, 9.353], [5.517, 5.208, 9.986], [3.598, 0.368, 7.938], [8.024, 10.09, 8.682], [1.424, 6.906, 11.056], [6.474, 7.605, 10.155], [4.524, 2.376, 6.249], [1.084, 0.961, 6.017], [5.212, 10.276, 5.933], [9.383, 9.387, 6.129], [9.733, 1.232, 15.041], [9.41, 4.638, 12.092], [6.444, 0.885, 17.094], [1.238, 4.073, 6.115], [2.177, 0.593, 8.727], [4.113, 4.438, 7.906], [5.205, 0.882, 13.287], [6.049, 7.687, 5.918], [1.929, 9.865, 12.481], [2.629, 0.649, 5.537], [8.224, 9.5, 10.178], [7.304, 2.891, 14.845], [6.734, 9.429, 7.919], [9.28, 9.691, 7.734], [1.032, 0.646, 7.605], [7.839, 3.126, 10.55], [1.146, 3.281, 11.845], [0.065, 8.494, 13.858], [10.432, 10.447, 5.436], [4.257, 4.004, 6.348], [8.333, 1.729, 14.318], [8.28, 7.789, 12.306], [1.122, 9.826, 13.87], [0.168, 0.648, 13.863], [0.467, 5.274, 8.747], [5.464, 0.118, 11.935], [6.444, 9.298, 12.238], [2.002, 9.769, 15.2], [6.55, 6.152, 6.232], [5.6, 9.736, 22.752], [8.066, 8.316, 21.41], [3.051, 9.859, 22.866], [1.444, 9.827, 19.118], [0.326, 4.79, 20.782], [0.342, 1.163, 20.848], [2.27, 2.963, 16.687], [0.074, 9.887, 22.908], [9.902, 1.312, 22.556], [9.447, 10.491, 16.078], [0.33, 8.142, 20.85], [0.998, 3.078, 19.088], [9.669, 4.65, 22.423], [3.55, 8.35, 17.132], [5.752, 2.438, 15.144], [8.803, 8.237, 17.355], [9.468, 9.922, 19.033], [1.483, 6.368, 19.025], [3.162, 6.517, 22.793], [8.09, 4.464, 21.239], [5.277, 1.504, 18.806], [0.666, 2.976, 22.702], [8.535, 6.342, 22.883], [6.822, 9.921, 21.182], [0.947, 4.763, 16.921], [6.589, 3.17, 18.523], [5.486, 4.941, 20.766], [4.99, 8.282, 15.54], [5.63, 1.26, 20.947], [5.087, 8.357, 18.716], [4.305, 8.199, 22.304], [1.995, 2.972, 21.176], [8.025, 10.29, 17.603], [2.818, 8.226, 20.89], [1.707, 9.922, 21.259], [4.13, 3.023, 19.332], [4.357, 1.012, 22.556], [0.172, 1.099, 18.788], [4.129, 6.533, 18.658], [9.727, 7.991, 22.46], [0.475, 6.402, 22.764], [5.489, 8.263, 20.69], [2.896, 4.764, 20.949], [8.084, 8.511, 14.803], [5.883, 1.703, 23.564], [5.13, 4.663, 18.69], [0.85, 7.73, 16.848], [8.753, 2.922, 23.264], [7.031, 6.291, 21.366], [2.655, 6.432, 17.182], [8.141, 0.832, 21.835], [9.054, 4.43, 17.974], [4.425, 4.9, 22.458], [7.911, 6.302, 17.644], [8.116, 3.375, 16.178], [2.769, 2.487, 14.884], [6.772, 6.497, 19.248], [3.581, 2.976, 22.627], [4.191, 10.19, 18.701], [9.494, 6.492, 19.072], [3.493, 4.511, 17.228], [5.654, 6.728, 22.74], [2.835, 1.108, 21.035], [1.789, 6.426, 21.195], [5.561, 5.299, 14.793], [6.707, 9.955, 19.194], [6.113, 4.255, 23.244], [6.23, 5.355, 16.8], [2.974, 10.318, 16.937], [6.253, 8.211, 17.049], [0.066, 8.2, 18.657], [6.942, 2.769, 22.325], [4.619, 10.229, 15.62], [5.306, 1.176, 16.054], [7.301, 7.994, 13.583], [10.496, 2.502, 15.803], [3.896, 6.543, 15.47], [1.379, 5.798, 12.248], [3.999, 1.68, 17.055], [6.041, 7.177, 14.116], [9.578, 8.018, 15.564], [8.029, 3.048, 17.788], [4.14, 2.453, 13.677], [0.22, 4.52, 14.221], [1.507, 1.165, 17.306], [4.424, 4.228, 13.593], [9.849, 8.024, 12.46], [9.149, 6.186, 15.807], [3.328, 2.02, 12.091], [0.15, 4.897, 18.855], [9.893, 4.34, 15.829], [7.146, 4.285, 14.051]]}, "structure_after_r2SCAN": {"cell_angstrom": [10.5, 10.5, 29.0], "elements": "Si Si O O Si O Si O Si Si O O O O O O Si O O Si O O Si O O O O O Si O O O O Si O O Si Si O O Si O Si Si O O Si Si O O O O O O Si O O O O O O O Si O O Si O Si Si O O Si O O O O O O Hf O Hf O O O Hf O O O O O O O Hf O O Hf O O O Hf O Hf Hf Hf Hf O Hf O Hf Hf O Hf O O O O O Hf O O Hf Hf O O Hf Hf O O O O O O O O O Hf Hf O O O Hf O Hf Hf O Be Be O O O O O Ti Be Ti O O O Be O O Ti Ti O", "tags": "01010000111000011101111001001111111001100001110001010110001110011110111022211112211121111122122211112122122121122121211221212111121112221121111211111111111111111111", "positions_angstrom": [[4.026, 0.804, 6.405], [8.866, 4.38, 10.61], [7.85, 9.579, 5.559], [8.105, 5.682, 10.075], [6.425, 9.243, 6.317], [7.815, 1.216, 8.773], [9.622, 6.257, 6.234], [5.628, 2.714, 9.052], [2.822, 9.316, 11.055], [2.465, 2.742, 10.975], [0.252, 7.842, 11.188], [0.784, 2.546, 5.714], [5.471, 4.987, 5.765], [0.204, 5.222, 5.534], [9.85, 6.064, 7.853], [2.901, 7.695, 11.069], [6.903, 2.052, 9.824], [2.018, 9.831, 9.745], [6.724, 6.075, 7.826], [6.708, 6.15, 9.44], [10.17, 4.227, 9.688], [3.431, 3.89, 10.375], [0.497, 4.494, 12.579], [9.876, 7.841, 5.887], [8.093, 5.905, 5.725], [4.296, 9.947, 10.985], [2.8, 4.302, 5.653], [1.184, 4.244, 7.727], [7.437, 8.485, 11.13], [6.336, 1.079, 10.958], [1.489, 6.173, 9.559], [2.049, 1.888, 9.674], [9.052, 1.457, 18.191], [4.662, 4.018, 9.348], [5.541, 5.2, 9.987], [3.598, 0.368, 7.938], [8.024, 10.09, 8.682], [1.505, 6.874, 11.022], [6.518, 7.587, 10.159], [4.524, 2.376, 6.249], [1.084, 0.961, 6.017], [5.212, 10.276, 5.933], [9.383, 9.387, 6.129], [9.961, 1.034, 15.01], [9.454, 4.648, 12.091], [6.677, 0.644, 17.057], [1.238, 4.073, 6.115], [2.177, 0.593, 8.727], [4.113, 4.438, 7.906], [5.153, 0.688, 13.269], [6.049, 7.687, 5.918], [2.156, 9.714, 12.474], [2.629, 0.649, 5.537], [8.26, 9.487, 10.17], [7.514, 2.66, 14.816], [6.734, 9.429, 7.919], [9.28, 9.691, 7.734], [1.032, 0.646, 7.605], [7.863, 3.129, 10.545], [1.177, 3.25, 11.814], [0.253, 8.334, 13.827], [10.432, 10.447, 5.436], [4.257, 4.004, 6.348], [8.572, 1.533, 14.27], [8.394, 7.748, 12.272], [1.35, 9.628, 13.853], [0.426, 0.467, 13.859], [0.467, 5.274, 8.747], [5.502, 0.047, 11.864], [6.482, 9.271, 12.177], [2.256, 9.512, 15.162], [6.55, 6.152, 6.232], [5.844, 9.473, 22.698], [8.31, 8.054, 21.355], [3.295, 9.597, 22.811], [1.694, 9.569, 19.08], [0.56, 4.524, 20.716], [0.596, 0.929, 20.8], [2.46, 2.718, 16.729], [0.318, 9.624, 22.854], [10.146, 1.05, 22.501], [9.656, 10.302, 16.042], [0.567, 7.874, 20.798], [1.258, 2.828, 18.993], [9.913, 4.388, 22.368], [3.81, 8.083, 17.085], [5.969, 2.208, 15.109], [9.054, 8.043, 17.321], [9.717, 9.697, 19.006], [1.704, 6.135, 18.979], [3.406, 6.254, 22.738], [8.334, 4.202, 21.184], [5.49, 1.24, 18.752], [0.91, 2.713, 22.647], [8.779, 6.08, 22.829], [7.066, 9.658, 21.128], [1.15, 4.539, 16.899], [6.799, 2.91, 18.503], [5.737, 4.664, 20.714], [5.232, 8.011, 15.476], [5.874, 0.998, 20.892], [5.341, 8.079, 18.667], [4.549, 7.936, 22.249], [2.239, 2.709, 21.122], [8.277, 10.087, 17.574], [3.062, 7.963, 20.835], [1.951, 9.66, 21.204], [4.317, 2.749, 19.276], [4.601, 0.75, 22.502], [0.413, 0.863, 18.742], [4.354, 6.267, 18.631], [9.971, 7.729, 22.406], [0.719, 6.14, 22.71], [5.717, 8.018, 20.644], [3.14, 4.502, 20.894], [8.315, 8.212, 14.813], [6.127, 1.44, 23.509], [5.336, 4.39, 18.644], [1.082, 7.496, 16.797], [8.997, 2.66, 23.21], [7.275, 6.028, 21.311], [2.896, 6.184, 17.145], [8.385, 0.57, 21.78], [9.247, 4.191, 17.964], [4.669, 4.637, 22.403], [8.085, 6.13, 17.588], [8.327, 3.125, 16.161], [2.899, 2.335, 14.898], [6.998, 6.294, 19.223], [3.826, 2.714, 22.572], [4.446, 9.921, 18.657], [9.712, 6.266, 18.996], [3.724, 4.268, 17.18], [5.898, 6.466, 22.685], [3.079, 0.845, 20.98], [2.033, 6.164, 21.14], [5.75, 5.003, 14.775], [6.963, 9.646, 19.132], [6.358, 3.993, 23.189], [6.447, 5.082, 16.788], [3.221, 10.052, 16.901], [6.5, 7.846, 16.99], [0.301, 7.967, 18.62], [7.187, 2.507, 22.27], [4.9, 9.951, 15.603], [5.533, 0.93, 16.005], [7.596, 7.59, 13.633], [10.718, 2.291, 15.795], [4.125, 6.286, 15.428], [1.42, 5.778, 12.232], [4.222, 1.42, 16.999], [6.292, 6.866, 14.081], [9.842, 7.765, 15.562], [8.241, 2.819, 17.776], [4.191, 2.27, 13.619], [0.333, 4.358, 14.193], [1.733, 0.874, 17.254], [4.617, 4.013, 13.529], [9.971, 7.993, 12.428], [9.375, 5.957, 15.828], [3.333, 1.934, 12.048], [0.354, 4.67, 18.794], [10.076, 4.097, 15.82], [7.373, 4.063, 14.034]]}, "run_times": ["melt and quench of 2 cells with the learned potential PET-MAD, 64 runs (164 atoms): 2,217 to 6,527 s each on 4 vCPUs (AMD EPYC, Intel Xeon).", "r²SCAN relaxation, 128 runs (164 atoms): 104 to 839 s each on 16 vCPUs (AMD EPYC, Intel Xeon).", "HSE06 single point, 4 runs (164 atoms): 380 to 562 s each on 16 vCPUs (AMD EPYC)."]}